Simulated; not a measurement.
{"formula": "Sn3Bi8", "space_group": "P-1", "property": "orbital make-up of the electronic states", "method": {"name": "r²SCAN+rVV10, with Löwdin's projections of the states", "program": "our DFT code", "known_error": "In our tests on 61 crystals, our DFT code and VASP agreed within 0.05 eV on a centre and 1 point on a share nine times in ten, but another choice of orbitals often changes a share by 10 to 60% of itself, and typically moves a centre by 0.1 eV, or by 0.3 for an early metal's d and 0.7 for a metal's p."}, "notes": ["Our DFT code projects the states on free atoms' orbitals, made orthogonal by Löwdin's method, and our own script averages over energy, so counts and shares are approximate.", "A shell's centre is the mean energy of the middle 80% of its filled states, over all its element's atoms, and its marks are the means around their 10% and 90% points. Its count includes its share of the bonds, so a formally empty shell has one too.", "Energies are from the Fermi level, and states are counted down to −17 eV. A shell may have gaps between its marks, so its centre is a mean and needn't be a level. Weight in a distant band can pull a mark far out, and the centre too.", "Densities of states are of both spins, and are converged to about 5%, except beside narrow peaks and in dips. Those at the Fermi level are averaged over about 0.1 eV, so beside a steep edge they take in its tail.", "The rest of the states lies in shells that aren't named, such as most elements' outer s, or in no orbital, as between the atoms.", "These states are calculated without spin–orbit coupling, which would split Bi 6p and Sn 5p."], "caution": "The crystal's structure or ground state is in some doubt; see the notes after the results.", "structure": {"cell": {"a": 4.634, "b": 6.994, "c": 12.522, "alpha": 75.1, "beta": 85.89, "gamma": 62.64}, "sites": [["Sn", "1a", 0, 0, 0], ["Sn", "2i", 0.323, 0.2246, 0.0991], ["Bi", "2i", 0.0539, 0.1206, 0.3441], ["Bi", "2i", -0.1274, 0.7889, 0.2695], ["Bi", "2i", 0.4631, 0.4482, 0.8475], ["Bi", "2i", 0.4222, 0.318, 0.4785]], "relaxed_in": "r²SCAN+rVV10", "starting_structure": "a calculated one from the Alexandria database"}, "values": {"filled_shells": {"Sn 5s": {"electrons_per_atom": 1.6, "centre_eV": -6.81, "lower_mark_eV": -9.8, "upper_mark_eV": -2.1}, "Sn 5p": {"electrons_per_atom": 2.4, "centre_eV": -3.14, "lower_mark_eV": null, "upper_mark_eV": -0.7}, "Bi 6s": {"electrons_per_atom": 1.9, "centre_eV": -10.87, "lower_mark_eV": -12.6, "upper_mark_eV": -6.0}, "Bi 6p": {"electrons_per_atom": 3.1, "centre_eV": -2.71, "lower_mark_eV": -7.2, "upper_mark_eV": -0.7}}, "states_at_the_fermi_level_per_eV_per_atom": 0.46, "mean_states_per_eV_per_atom_in_ranges_from_the_fermi_level": {"−1.5 to 0 eV": 0.54, "−0.3 to 0 eV": 0.48, "0 to 0.3 eV": 0.46, "0 to 1.5 eV": 0.52}, "shares_at_the_fermi_level_percent": {"Bi 6p": 67, "Sn 5p": 19, "Bi 6s": 6, "Sn 5s": 5, "the rest": 3}, "states_at_the_fermi_level_per_eV_per_atom_of_its_element": {"Sn 5s": 0.092, "Sn 5p": 0.32, "Bi 6s": 0.036, "Bi 6p": 0.42}}, "ground_state": {"method": "r²SCAN+rVV10", "program": "our DFT code", "energy_above_hull_meV_per_atom": 95, "magnetic_order": "none"}, "notes_on_the_results": {"notes": ["Part of Sn 5p lies far down, among the s bands, which pull its lower mark down to −9.4 eV, so that isn't given as a value.", "Within 1.5 eV of the Fermi level the density of states, per eV and atom and averaged over about 0.1 eV, is highest (0.63) at the upper end of that range. Within 1.5 eV of the Fermi level it is lowest (0.46) at the Fermi level.", "The remaining notes are on the crystal's structure and ground state.", "The crystal's relaxation moved far from the starting structure.", "Started from a learned potential's guess instead, DFT relaxes the crystal into another form, with space group C2/m and 32.42 Å³ per atom, which is 29 meV per atom lower, and which the energy above the hull doesn't count."]}, "run_times": {"this_property": ["Our DFT code, r²SCAN+rVV10 single point with density of states (11 atoms, 144 k-points, 990-point k-mesh for the density of states): 4.2 min on 16 vCPUs (Intel Xeon)."]}}